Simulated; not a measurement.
{"series": "Hf0.5Zr0.5O2 with n Ge on cation sites, in a cell of 32 formula units, as a (001) film at 0% strain", "what_changes": "the number n", "about": "These values are gathered from the members' own records, and the series may have further members that aren't given here. A pair of members is compared in the methods that have both. The methods disagree on it if two put it in opposite orders, each by more than any stated margin, and it's otherwise too close to tell if one is within that margin. Signs are counted likewise. A percentage is null where the mean size is within the margin. Agreement between methods doesn't show that they're right.", "quantities": [{"quantity": "the monoclinic (P2₁/c) phase's energy over that of the polar phase in the film's named orientation, in meV per formula unit", "methods_and_checks": ["DFT, from structures that the learned potential PET-MAD proposed. Each semilocal functional has its own relaxations, and any other method is a single point on those of r²SCAN+rVV10. A film is a bulk cell, strained from its own composition's stress-free polar phase. This phase takes its lowest orientation on that plane in r²SCAN+rVV10, while the polar one that it's set against isn't turned. The other methods mostly keep that orientation, which needn't be their lowest. The nearest checks against measurements follow, for r²SCAN+rVV10. The tetragonal phase's energy over the monoclinic's at 0 K, against the heats of that change in hot HfO2 and ZrO2: 28% too high on 2 values (mark 30%); the change is 98% off. This missed our marks. Whether the dopants with which one lab found a high remanent polarisation (Y, La, Sr, Ba, Nd, Sm and Er) favour polar over monoclinic HfO2, at 6.25%, more than those with a low one (Al, Ga, In, Mg, Co and Ni): 42 of 42 pairs go the right way. This met our marks. The order within either group wasn't tested. Which way HfO2's phases move with more Y, Sr, Ba, Mg or Ce, against experiment: 5 of 6 go the right way. This met our marks. The wrong one is Mg's."], "members": [{"member": "n = 0 (Hf16Zr16O64)", "r²SCAN+rVV10": -34.3, "r²SCAN": -48.2, "PBEsol": -50.7, "LDA": -39.8, "HSE06": -55.8}, {"member": "n = 2 (Hf15Zr15Ge2O64)", "r²SCAN+rVV10": -15.4, "r²SCAN": -23.7, "PBEsol": -34.4, "LDA": -27.9, "HSE06": -34.4}], "agreement": {"margin": 2.0, "all methods": {"on_each_member's_sign": {"agree": 2, "disagree": 0}, "on_each_pair's_order": {"agree": 1, "disagree": 0}}, "r²SCAN against r²SCAN+rVV10": {"on_each_member's_sign": {"agree": 2, "disagree": 0}, "on_each_pair's_order": {"agree": 1, "disagree": 0}, "mean_difference": -11.1, "mean_absolute_difference_as_percent_of_the_mean_size": 44.7, "mean_absolute_difference_in_changes_between_members_as_percent_of_their_mean_size": 29.6}, "PBEsol against r²SCAN+rVV10": {"on_each_member's_sign": {"agree": 2, "disagree": 0}, "on_each_pair's_order": {"agree": 1, "disagree": 0}, "mean_difference": -17.7, "mean_absolute_difference_as_percent_of_the_mean_size": 71.2, "mean_absolute_difference_in_changes_between_members_as_percent_of_their_mean_size": 13.8}, "LDA against r²SCAN+rVV10": {"on_each_member's_sign": {"agree": 2, "disagree": 0}, "on_each_pair's_order": {"agree": 1, "disagree": 0}, "mean_difference": -9.0, "mean_absolute_difference_as_percent_of_the_mean_size": 36.2, "mean_absolute_difference_in_changes_between_members_as_percent_of_their_mean_size": 37.0}, "HSE06 against r²SCAN+rVV10": {"on_each_member's_sign": {"agree": 2, "disagree": 0}, "on_each_pair's_order": {"agree": 1, "disagree": 0}, "mean_difference": -20.2, "mean_absolute_difference_as_percent_of_the_mean_size": 81.5, "mean_absolute_difference_in_changes_between_members_as_percent_of_their_mean_size": 13.2}}}, {"quantity": "the tetragonal (P4₂/nmc) phase's energy over that of the polar phase in the film's named orientation, in meV per formula unit", "methods_and_checks": ["DFT, from structures that the learned potential PET-MAD proposed. Each semilocal functional has its own relaxations, and any other method is a single point on those of r²SCAN+rVV10. A film is a bulk cell, strained from its own composition's stress-free polar phase. This phase takes its lowest orientation on that plane in r²SCAN+rVV10, while the polar one that it's set against isn't turned. The other methods mostly keep that orientation, which needn't be their lowest. The nearest checks against measurements follow, for r²SCAN+rVV10. The tetragonal phase's energy over the monoclinic's at 0 K, against the heats of that change in hot HfO2 and ZrO2: 28% too high on 2 values (mark 30%); the change is 98% off. This missed our marks. Whether the dopants with which one lab found a high remanent polarisation (Y, La, Sr, Ba, Nd, Sm and Er) favour polar over monoclinic HfO2, at 6.25%, more than those with a low one (Al, Ga, In, Mg, Co and Ni): 42 of 42 pairs go the right way. This met our marks. The order within either group wasn't tested. Which way HfO2's phases move with more Y, Sr, Ba, Mg or Ce, against experiment: 5 of 6 go the right way. This met our marks. The wrong one is Mg's."], "members": [{"member": "n = 0 (Hf16Zr16O64)", "r²SCAN+rVV10": 58.8, "r²SCAN": 60.0, "PBEsol": 56.3, "LDA": 49.5, "HSE06": 58.5}, {"member": "n = 2 (Hf15Zr15Ge2O64)", "note": "Its own record lists a doubt. The cell that is listed as tetragonal is so only on average. It has distorted with the cell's own period, and only 53% of the Hf and Zr that could have eight bonds keep them. An undistorted tetragonal phase would lie higher.", "r²SCAN+rVV10": 4.8, "r²SCAN": 4.5, "PBEsol": 7.2, "LDA": 3.3, "HSE06": 1.3}], "agreement": {"margin": 2.0, "all methods": {"on_each_member's_sign": {"agree": 1, "disagree": 0, "too_close_to_tell": 1}, "on_each_pair's_order": {"agree": 1, "disagree": 0}}, "r²SCAN against r²SCAN+rVV10": {"on_each_member's_sign": {"agree": 2, "disagree": 0}, "on_each_pair's_order": {"agree": 1, "disagree": 0}, "mean_difference": 0.45, "mean_absolute_difference_as_percent_of_the_mean_size": 2.4, "mean_absolute_difference_in_changes_between_members_as_percent_of_their_mean_size": 2.8}, "PBEsol against r²SCAN+rVV10": {"on_each_member's_sign": {"agree": 2, "disagree": 0}, "on_each_pair's_order": {"agree": 1, "disagree": 0}, "mean_difference": -0.05, "mean_absolute_difference_as_percent_of_the_mean_size": 7.7, "mean_absolute_difference_in_changes_between_members_as_percent_of_their_mean_size": 9.1}, "LDA against r²SCAN+rVV10": {"on_each_member's_sign": {"agree": 2, "disagree": 0}, "on_each_pair's_order": {"agree": 1, "disagree": 0}, "mean_difference": -5.4, "mean_absolute_difference_as_percent_of_the_mean_size": 17.0, "mean_absolute_difference_in_changes_between_members_as_percent_of_their_mean_size": 14.4}, "HSE06 against r²SCAN+rVV10": {"on_each_member's_sign": {"agree": 1, "disagree": 0, "too_close_to_tell": 1}, "on_each_pair's_order": {"agree": 1, "disagree": 0}, "mean_difference": -1.9, "mean_absolute_difference_as_percent_of_the_mean_size": 6.0, "mean_absolute_difference_in_changes_between_members_as_percent_of_their_mean_size": 5.9}}}, {"quantity": "the best-oriented polar phase's energy over that of the polar phase in the film's named orientation, in meV per formula unit", "methods_and_checks": ["DFT, from structures that the learned potential PET-MAD proposed. Each semilocal functional has its own relaxations, and any other method is a single point on those of r²SCAN+rVV10. A film is a bulk cell, strained from its own composition's stress-free polar phase. This phase takes its lowest orientation on that plane in r²SCAN+rVV10, while the polar one that it's set against isn't turned. The other methods mostly keep that orientation, which needn't be their lowest. The nearest checks against measurements follow, for r²SCAN+rVV10. The tetragonal phase's energy over the monoclinic's at 0 K, against the heats of that change in hot HfO2 and ZrO2: 28% too high on 2 values (mark 30%); the change is 98% off. This missed our marks. Whether the dopants with which one lab found a high remanent polarisation (Y, La, Sr, Ba, Nd, Sm and Er) favour polar over monoclinic HfO2, at 6.25%, more than those with a low one (Al, Ga, In, Mg, Co and Ni): 42 of 42 pairs go the right way. This met our marks. The order within either group wasn't tested. Which way HfO2's phases move with more Y, Sr, Ba, Mg or Ce, against experiment: 5 of 6 go the right way. This met our marks. The wrong one is Mg's."], "members": [{"member": "n = 0 (Hf16Zr16O64)", "r²SCAN+rVV10": 0.0, "r²SCAN": 0.0, "PBEsol": 0.0, "LDA": 0.0, "HSE06": 0.0}, {"member": "n = 2 (Hf15Zr15Ge2O64)", "r²SCAN+rVV10": 0.0, "r²SCAN": 0.0, "PBEsol": 0.0, "LDA": 0.0, "HSE06": 0.0}], "agreement": {"margin": 2.0, "all methods": {"on_each_member's_sign": {"agree": 0, "disagree": 0, "too_close_to_tell": 2}, "on_each_pair's_order": {"agree": 0, "disagree": 0, "too_close_to_tell": 1}}, "r²SCAN against r²SCAN+rVV10": {"on_each_member's_sign": {"agree": 0, "disagree": 0, "too_close_to_tell": 2}, "on_each_pair's_order": {"agree": 0, "disagree": 0, "too_close_to_tell": 1}, "mean_difference": 0.0, "mean_absolute_difference_as_percent_of_the_mean_size": null, "mean_absolute_difference_in_changes_between_members_as_percent_of_their_mean_size": null}, "PBEsol against r²SCAN+rVV10": {"on_each_member's_sign": {"agree": 0, "disagree": 0, "too_close_to_tell": 2}, "on_each_pair's_order": {"agree": 0, "disagree": 0, "too_close_to_tell": 1}, "mean_difference": 0.0, "mean_absolute_difference_as_percent_of_the_mean_size": null, "mean_absolute_difference_in_changes_between_members_as_percent_of_their_mean_size": null}, "LDA against r²SCAN+rVV10": {"on_each_member's_sign": {"agree": 0, "disagree": 0, "too_close_to_tell": 2}, "on_each_pair's_order": {"agree": 0, "disagree": 0, "too_close_to_tell": 1}, "mean_difference": 0.0, "mean_absolute_difference_as_percent_of_the_mean_size": null, "mean_absolute_difference_in_changes_between_members_as_percent_of_their_mean_size": null}, "HSE06 against r²SCAN+rVV10": {"on_each_member's_sign": {"agree": 0, "disagree": 0, "too_close_to_tell": 2}, "on_each_pair's_order": {"agree": 0, "disagree": 0, "too_close_to_tell": 1}, "mean_difference": 0.0, "mean_absolute_difference_as_percent_of_the_mean_size": null, "mean_absolute_difference_in_changes_between_members_as_percent_of_their_mean_size": null}}}, {"quantity": "the polar phase's gap, in eV", "methods_and_checks": ["DFT, from structures that the learned potential PET-MAD proposed. Each semilocal functional has its own relaxations, and any other method is a single point on those of r²SCAN+rVV10. A film is a bulk cell, strained from its own composition's stress-free polar phase. The gap counts a defect's level. The nearest checks against measurements follow. The HSE06 gap, against a film of Hf0.5Zr0.5O2: 6% too high on 1 value (mark 10%). This met our marks."], "members": [{"member": "n = 0 (Hf16Zr16O64)", "r²SCAN+rVV10": 4.58, "r²SCAN": 4.58, "PBEsol": 4.03, "LDA": 4.06, "HSE06": 5.72}, {"member": "n = 2 (Hf15Zr15Ge2O64)", "r²SCAN+rVV10": 4.4, "r²SCAN": 4.43, "PBEsol": 3.73, "LDA": 3.74, "HSE06": 5.55}], "agreement": {"margin": 0.03, "all methods": {"on_each_member's_sign": {"agree": 2, "disagree": 0}, "on_each_pair's_order": {"agree": 1, "disagree": 0}}, "r²SCAN against r²SCAN+rVV10": {"on_each_member's_sign": {"agree": 2, "disagree": 0}, "on_each_pair's_order": {"agree": 1, "disagree": 0}, "mean_difference": 0.015, "mean_absolute_difference_as_percent_of_the_mean_size": 0.3, "mean_absolute_difference_in_changes_between_members_as_percent_of_their_mean_size": 16.7}, "PBEsol against r²SCAN+rVV10": {"on_each_member's_sign": {"agree": 2, "disagree": 0}, "on_each_pair's_order": {"agree": 1, "disagree": 0}, "mean_difference": -0.61, "mean_absolute_difference_as_percent_of_the_mean_size": 13.6, "mean_absolute_difference_in_changes_between_members_as_percent_of_their_mean_size": 66.7}, "LDA against r²SCAN+rVV10": {"on_each_member's_sign": {"agree": 2, "disagree": 0}, "on_each_pair's_order": {"agree": 1, "disagree": 0}, "mean_difference": -0.59, "mean_absolute_difference_as_percent_of_the_mean_size": 13.1, "mean_absolute_difference_in_changes_between_members_as_percent_of_their_mean_size": 77.8}, "HSE06 against r²SCAN+rVV10": {"on_each_member's_sign": {"agree": 2, "disagree": 0}, "on_each_pair's_order": {"agree": 1, "disagree": 0}, "mean_difference": 1.14, "mean_absolute_difference_as_percent_of_the_mean_size": 25.5, "mean_absolute_difference_in_changes_between_members_as_percent_of_their_mean_size": 5.6}}}, {"quantity": "the barrier to uniform reversal by the tetragonal structure, in meV per formula unit", "methods_and_checks": ["DFT, from structures that the learned potential PET-MAD proposed. Each semilocal functional has its own relaxations, and any other method is a single point on those of r²SCAN+rVV10. A film is a bulk cell, strained from its own composition's stress-free polar phase. A barrier is its top over the starting state, so it leaves out the larger climb from any lower structure on the way. Barriers have no measured values. The nearest checks against measurements follow, for r²SCAN+rVV10. The steepest slope of a uniform reversal's energy against its polarisation, on the route where it's least, against the coercive fields along c of (111) HfO2 films with Ce, Y or Zr: 7.7 times as large on 5 values (mark 50%). This missed our marks. Films switch by nuclei and moving walls."], "members": [{"member": "n = 0 (Hf16Zr16O64)", "r²SCAN+rVV10": 64.5, "r²SCAN": 63.1, "PBEsol": 61.8, "LDA": 60.5, "HSE06": 61.9}, {"member": "n = 2 (Hf15Zr15Ge2O64)", "r²SCAN+rVV10": 34.6, "r²SCAN": 32.1, "PBEsol": 35.5, "LDA": 36.6, "HSE06": 29.8}], "agreement": {"margin": 2.0, "all methods": {"on_each_member's_sign": {"agree": 2, "disagree": 0}, "on_each_pair's_order": {"agree": 1, "disagree": 0}}, "r²SCAN against r²SCAN+rVV10": {"on_each_member's_sign": {"agree": 2, "disagree": 0}, "on_each_pair's_order": {"agree": 1, "disagree": 0}, "mean_difference": -1.95, "mean_absolute_difference_as_percent_of_the_mean_size": 3.9, "mean_absolute_difference_in_changes_between_members_as_percent_of_their_mean_size": 3.7}, "PBEsol against r²SCAN+rVV10": {"on_each_member's_sign": {"agree": 2, "disagree": 0}, "on_each_pair's_order": {"agree": 1, "disagree": 0}, "mean_difference": -0.9, "mean_absolute_difference_as_percent_of_the_mean_size": 3.6, "mean_absolute_difference_in_changes_between_members_as_percent_of_their_mean_size": 12.0}, "LDA against r²SCAN+rVV10": {"on_each_member's_sign": {"agree": 2, "disagree": 0}, "on_each_pair's_order": {"agree": 1, "disagree": 0}, "mean_difference": -1.0, "mean_absolute_difference_as_percent_of_the_mean_size": 6.1, "mean_absolute_difference_in_changes_between_members_as_percent_of_their_mean_size": 20.1}, "HSE06 against r²SCAN+rVV10": {"on_each_member's_sign": {"agree": 2, "disagree": 0}, "on_each_pair's_order": {"agree": 1, "disagree": 0}, "mean_difference": -3.7, "mean_absolute_difference_as_percent_of_the_mean_size": 7.5, "mean_absolute_difference_in_changes_between_members_as_percent_of_their_mean_size": 7.4}}}, {"quantity": "the barrier to uniform reversal across the cation planes, in meV per formula unit", "methods_and_checks": ["DFT, from structures that the learned potential PET-MAD proposed. Each semilocal functional has its own relaxations, and any other method is a single point on those of r²SCAN+rVV10. A film is a bulk cell, strained from its own composition's stress-free polar phase. A barrier is its top over the starting state, so it leaves out the larger climb from any lower structure on the way. Barriers have no measured values. The nearest checks against measurements follow, for r²SCAN+rVV10. The steepest slope of a uniform reversal's energy against its polarisation, on the route where it's least, against the coercive fields along c of (111) HfO2 films with Ce, Y or Zr: 7.7 times as large on 5 values (mark 50%). This missed our marks. Films switch by nuclei and moving walls."], "members": [{"member": "n = 0 (Hf16Zr16O64)", "r²SCAN+rVV10": 150.5, "r²SCAN": 164.5, "PBEsol": 154.6, "LDA": 150.6, "HSE06": 183.8}, {"member": "n = 2 (Hf15Zr15Ge2O64)", "r²SCAN+rVV10": 164.8, "r²SCAN": 185.8, "PBEsol": 162.9, "LDA": 152.6, "HSE06": 203.3}], "agreement": {"margin": 2.0, "all methods": {"on_each_member's_sign": {"agree": 2, "disagree": 0}, "on_each_pair's_order": {"agree": 0, "disagree": 0, "too_close_to_tell": 1}}, "r²SCAN against r²SCAN+rVV10": {"on_each_member's_sign": {"agree": 2, "disagree": 0}, "on_each_pair's_order": {"agree": 1, "disagree": 0}, "mean_difference": 17.5, "mean_absolute_difference_as_percent_of_the_mean_size": 11.1, "mean_absolute_difference_in_changes_between_members_as_percent_of_their_mean_size": 49.0}, "PBEsol against r²SCAN+rVV10": {"on_each_member's_sign": {"agree": 2, "disagree": 0}, "on_each_pair's_order": {"agree": 1, "disagree": 0}, "mean_difference": 1.1, "mean_absolute_difference_as_percent_of_the_mean_size": 1.9, "mean_absolute_difference_in_changes_between_members_as_percent_of_their_mean_size": 42.0}, "LDA against r²SCAN+rVV10": {"on_each_member's_sign": {"agree": 2, "disagree": 0}, "on_each_pair's_order": {"agree": 0, "disagree": 0, "too_close_to_tell": 1}, "mean_difference": -6.05, "mean_absolute_difference_as_percent_of_the_mean_size": 3.9, "mean_absolute_difference_in_changes_between_members_as_percent_of_their_mean_size": 86.0}, "HSE06 against r²SCAN+rVV10": {"on_each_member's_sign": {"agree": 2, "disagree": 0}, "on_each_pair's_order": {"agree": 1, "disagree": 0}, "mean_difference": 35.9, "mean_absolute_difference_as_percent_of_the_mean_size": 22.8, "mean_absolute_difference_in_changes_between_members_as_percent_of_their_mean_size": 36.4}}}, {"quantity": "the barrier on the lowest free path found, in meV per formula unit", "methods_and_checks": ["DFT, from structures that the learned potential PET-MAD proposed. Each semilocal functional has its own relaxations, and any other method is a single point on those of r²SCAN+rVV10. A film is a bulk cell, strained from its own composition's stress-free polar phase. A barrier is its top over the starting state, so it leaves out the larger climb from any lower structure on the way. On a free path the rows of atoms needn't reverse in step, so its barrier depends on the cell's size. The main method is r²SCAN+rVV10. The other methods have only the saddle that is highest in the main one. Barriers have no measured values. The nearest checks against measurements follow, for r²SCAN+rVV10. The steepest slope of a uniform reversal's energy against its polarisation, on the route where it's least, against the coercive fields along c of (111) HfO2 films with Ce, Y or Zr: 7.7 times as large on 5 values (mark 50%). This missed our marks. Films switch by nuclei and moving walls."], "members": [{"member": "n = 0 (Hf16Zr16O64)", "r²SCAN+rVV10": 35.5, "r²SCAN": 36.3, "PBEsol": 32.4, "LDA": 34.7, "HSE06": 38.9}, {"member": "n = 2 (Hf15Zr15Ge2O64)", "r²SCAN+rVV10": 19.5, "r²SCAN": 17.8, "PBEsol": 20.4, "LDA": 19.2, "HSE06": 15.7}], "agreement": {"margin": 2.0, "all methods": {"on_each_member's_sign": {"agree": 2, "disagree": 0}, "on_each_pair's_order": {"agree": 1, "disagree": 0}}, "r²SCAN against r²SCAN+rVV10": {"on_each_member's_sign": {"agree": 2, "disagree": 0}, "on_each_pair's_order": {"agree": 1, "disagree": 0}, "mean_difference": -0.45, "mean_absolute_difference_as_percent_of_the_mean_size": 4.5, "mean_absolute_difference_in_changes_between_members_as_percent_of_their_mean_size": 15.6}, "PBEsol against r²SCAN+rVV10": {"on_each_member's_sign": {"agree": 2, "disagree": 0}, "on_each_pair's_order": {"agree": 1, "disagree": 0}, "mean_difference": -1.1, "mean_absolute_difference_as_percent_of_the_mean_size": 7.3, "mean_absolute_difference_in_changes_between_members_as_percent_of_their_mean_size": 25.0}, "LDA against r²SCAN+rVV10": {"on_each_member's_sign": {"agree": 2, "disagree": 0}, "on_each_pair's_order": {"agree": 1, "disagree": 0}, "mean_difference": -0.55, "mean_absolute_difference_as_percent_of_the_mean_size": 2.0, "mean_absolute_difference_in_changes_between_members_as_percent_of_their_mean_size": 3.1}, "HSE06 against r²SCAN+rVV10": {"on_each_member's_sign": {"agree": 2, "disagree": 0}, "on_each_pair's_order": {"agree": 1, "disagree": 0}, "mean_difference": -0.2, "mean_absolute_difference_as_percent_of_the_mean_size": 13.1, "mean_absolute_difference_in_changes_between_members_as_percent_of_their_mean_size": 45.0}}}, {"quantity": "the polarisation that reverses by the tetragonal structure, in μC/cm²", "methods_and_checks": ["DFT, from structures that the learned potential PET-MAD proposed. Each semilocal functional has its own relaxations, and any other method is a single point on those of r²SCAN+rVV10. A film is a bulk cell, strained from its own composition's stress-free polar phase. The nearest checks against measurements follow, for r²SCAN+rVV10. The polarisation by the tetragonal route, against spontaneous ones inferred from Y-doped HfO2 films: 12% off on 3 values (mark 20%). This met our marks. That polarisation, against √3 times the remanent one of (111) HfO2 films with Ce, Y or Zr: 2.1 times as large on 5 values (mark 20%); the changes are 46% off; 2 of 2 go the right way. This missed our marks. A remanent value counts only the part of a film that is polar and switches."], "members": [{"member": "n = 0 (Hf16Zr16O64)", "r²SCAN+rVV10": 53.8, "r²SCAN": 52.0, "PBEsol": 54.5, "LDA": 56.6}, {"member": "n = 2 (Hf15Zr15Ge2O64)", "r²SCAN+rVV10": 44.8, "r²SCAN": 42.0, "PBEsol": 46.0, "LDA": 49.1}], "agreement": {"margin": 0.3, "all methods": {"on_each_member's_sign": {"agree": 2, "disagree": 0}, "on_each_pair's_order": {"agree": 1, "disagree": 0}}, "r²SCAN against r²SCAN+rVV10": {"on_each_member's_sign": {"agree": 2, "disagree": 0}, "on_each_pair's_order": {"agree": 1, "disagree": 0}, "mean_difference": -2.3, "mean_absolute_difference_as_percent_of_the_mean_size": 4.7, "mean_absolute_difference_in_changes_between_members_as_percent_of_their_mean_size": 11.1}, "PBEsol against r²SCAN+rVV10": {"on_each_member's_sign": {"agree": 2, "disagree": 0}, "on_each_pair's_order": {"agree": 1, "disagree": 0}, "mean_difference": 0.95, "mean_absolute_difference_as_percent_of_the_mean_size": 1.9, "mean_absolute_difference_in_changes_between_members_as_percent_of_their_mean_size": 5.6}, "LDA against r²SCAN+rVV10": {"on_each_member's_sign": {"agree": 2, "disagree": 0}, "on_each_pair's_order": {"agree": 1, "disagree": 0}, "mean_difference": 3.55, "mean_absolute_difference_as_percent_of_the_mean_size": 7.2, "mean_absolute_difference_in_changes_between_members_as_percent_of_their_mean_size": 16.7}}}, {"quantity": "the polarisation that reverses across the cation planes, in μC/cm²", "methods_and_checks": ["DFT, from structures that the learned potential PET-MAD proposed. Each semilocal functional has its own relaxations, and any other method is a single point on those of r²SCAN+rVV10. A film is a bulk cell, strained from its own composition's stress-free polar phase. The nearest checks against measurements follow, for r²SCAN+rVV10. The polarisation by the tetragonal route, against spontaneous ones inferred from Y-doped HfO2 films: 12% off on 3 values (mark 20%). This met our marks. That polarisation, against √3 times the remanent one of (111) HfO2 films with Ce, Y or Zr: 2.1 times as large on 5 values (mark 20%); the changes are 46% off; 2 of 2 go the right way. This missed our marks. A remanent value counts only the part of a film that is polar and switches."], "members": [{"member": "n = 0 (Hf16Zr16O64)", "r²SCAN+rVV10": 67.3, "r²SCAN": 68.5, "PBEsol": 66.9, "LDA": 66.8}, {"member": "n = 2 (Hf15Zr15Ge2O64)", "r²SCAN+rVV10": 77.1, "r²SCAN": 79.2, "PBEsol": 76.1, "LDA": 75.1}], "agreement": {"margin": 0.3, "all methods": {"on_each_member's_sign": {"agree": 2, "disagree": 0}, "on_each_pair's_order": {"agree": 1, "disagree": 0}}, "r²SCAN against r²SCAN+rVV10": {"on_each_member's_sign": {"agree": 2, "disagree": 0}, "on_each_pair's_order": {"agree": 1, "disagree": 0}, "mean_difference": 1.65, "mean_absolute_difference_as_percent_of_the_mean_size": 2.3, "mean_absolute_difference_in_changes_between_members_as_percent_of_their_mean_size": 9.2}, "PBEsol against r²SCAN+rVV10": {"on_each_member's_sign": {"agree": 2, "disagree": 0}, "on_each_pair's_order": {"agree": 1, "disagree": 0}, "mean_difference": -0.7, "mean_absolute_difference_as_percent_of_the_mean_size": 1.0, "mean_absolute_difference_in_changes_between_members_as_percent_of_their_mean_size": 6.1}, "LDA against r²SCAN+rVV10": {"on_each_member's_sign": {"agree": 2, "disagree": 0}, "on_each_pair's_order": {"agree": 1, "disagree": 0}, "mean_difference": -1.25, "mean_absolute_difference_as_percent_of_the_mean_size": 1.7, "mean_absolute_difference_in_changes_between_members_as_percent_of_their_mean_size": 15.3}}}]}